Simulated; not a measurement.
{"material": "amorphous Hf₆₇Mg₃₃ oxide", "nominal_atomic_percent": {"Hf": 25.09, "Mg": 12.36, "O": 62.55}, "how_its_cells_were_made": "The learned potential PET-MAD-S 1.6 cooled 6 melts of about 100 atoms (starting temperature 4100 to 4500 K) at 93 to 290 K/ps, with its pressure corrected to DFT's, to 45% of their starting temperature, and then to 300 K in a few ps. VASP, in r²SCAN+rVV10 without spin, then relaxed each glass's atoms and volume at 0 K. Springs kept the hot anions from pairing. So fast a quench leaves more disorder than a real glass has, and the composition may really crystallise or unmix.", "cell": "Number 2 of 6. One cell's values scatter about the glass's.", "atoms_in_the_cell": {"Hf": 25, "Mg": 13, "O": 63}, "structure": {"method": "A learned potential's quench, last relaxed in r²SCAN+rVV10 by our DFT code.", "cubic_cell_side_angstrom": 10.623, "positions_angstrom": {"Hf": [[1.56, 7.45, 6.48], [9.52, 10.26, 2.3], [8.92, 4.42, 6.48], [7.24, 9.12, 9.45], [5.06, 0.52, 10.61], [6.02, 10.35, 3.42], [9.0, 9.91, 6.73], [6.74, 4.94, 3.88], [0.26, 1.07, 10.05], [3.33, 2.04, 5.12], [9.2, 7.13, 4.43], [2.68, 9.1, 9.1], [0.96, 10.24, 4.85], [2.74, 0.45, 2.21], [0.29, 5.58, 1.14], [7.96, 1.94, 8.99], [0.65, 2.25, 7.01], [3.8, 4.85, 5.99], [5.3, 4.13, 10.13], [8.14, 5.63, 9.95], [5.18, 9.88, 6.96], [4.09, 7.63, 4.21], [10.33, 8.22, 9.92], [4.52, 6.61, 8.36], [4.14, 8.17, 1.21]], "Mg": [[1.17, 7.96, 2.86], [1.03, 5.35, 8.7], [0.97, 4.94, 4.47], [3.59, 1.89, 8.13], [7.09, 7.02, 6.77], [6.43, 2.21, 5.93], [8.78, 1.91, 4.51], [3.27, 5.03, 2.76], [7.23, 7.79, 1.78], [8.27, 3.03, 1.35], [0.53, 2.51, 2.87], [2.36, 3.25, 0.67], [5.11, 2.57, 2.26]], "O": [[1.8, 1.36, 3.83], [4.55, 4.59, 8.36], [4.18, 10.49, 8.73], [7.84, 3.52, 4.85], [6.69, 3.71, 2.33], [1.99, 0.77, 6.23], [1.17, 1.62, 1.14], [6.07, 0.87, 1.72], [2.95, 7.02, 2.44], [10.51, 3.33, 5.24], [7.28, 3.67, 10.04], [0.96, 9.89, 9.56], [0.08, 6.3, 3.25], [4.16, 4.19, 1.18], [3.24, 9.87, 0.43], [9.6, 10.03, 0.37], [10.09, 6.18, 9.73], [3.55, 7.5, 9.95], [4.82, 5.66, 3.97], [5.23, 9.15, 5.08], [8.16, 7.65, 0.01], [5.99, 6.05, 10.0], [7.71, 9.49, 2.62], [2.66, 3.17, 6.8], [10.01, 8.92, 3.87], [7.05, 0.43, 9.93], [3.72, 1.73, 0.99], [0.29, 9.11, 6.45], [7.77, 2.89, 7.26], [3.45, 8.47, 7.28], [4.72, 1.15, 6.5], [4.37, 1.24, 3.57], [1.17, 7.67, 8.54], [1.66, 1.91, 8.88], [1.32, 4.2, 2.33], [7.09, 0.8, 4.66], [6.04, 8.18, 8.13], [7.87, 5.86, 5.43], [9.26, 2.18, 10.48], [2.2, 8.62, 4.74], [2.8, 3.86, 4.36], [9.74, 1.09, 8.15], [8.17, 8.4, 5.8], [10.54, 6.24, 5.89], [10.48, 3.95, 7.79], [5.12, 3.46, 5.34], [2.59, 6.27, 5.05], [7.1, 10.49, 7.47], [1.02, 9.99, 2.6], [7.87, 6.44, 3.03], [8.06, 5.65, 7.96], [9.37, 1.63, 2.68], [9.0, 8.88, 8.48], [5.77, 9.05, 0.27], [5.13, 6.44, 6.41], [1.57, 4.77, 10.44], [9.1, 4.79, 1.02], [3.87, 9.49, 2.83], [2.64, 5.93, 7.53], [9.95, 0.72, 5.53], [0.56, 7.63, 1.01], [5.13, 2.21, 9.44], [5.51, 7.78, 2.64]]}}, "density": {"method": "The volume that VASP's r²SCAN+rVV10 gave after the learned potential's quench.", "known_error": "It was 4% from the measured density (root mean square) in 45 oxide glasses and dense films.", "g_per_cm3": 8.01}, "thermal_conductivity": {"method": "Calculated by the harmonic theory of Allen and Feldman, in r²SCAN+rVV10 without spin, by our plane-wave PAW DFT code. That relaxed the cell's atoms again at its volume, to 0.003 eV/Å, and found its force constants by perturbation theory, at 500 eV and Γ. They were interpolated to 4×4×4 wavevectors, with the long-ranged forces of the Born charges. A mode's diffusivity sums its couplings to the others by the heat flux, and we gave that sum's delta function a Gaussian's standard deviation of 1.2 meV, which is four spacings of the lower half of the modes. The modes have Bose–Einstein statistics, and the structure is frozen at every temperature. Anharmonicity, the long free paths of sound waves, any electrons' heat and a film's interfaces are left out.", "known_error": "It usually reads low, and it failed its check on films. For about 55 bulk oxide glasses at room temperature, it gave a median 0.8 of the measured value, and 0.65 to 1.1 for eight in ten. About a quarter of those were measured as diffusivities, which we multiplied by our own heat capacities. For 19 oxide and nitride films the median was 0.8 too, but that range was 0.5 to 1.6, and it predicted the changes between one laboratory's films no better than assuming none. In–Zn and In–Ga–Zn oxides read 0.45 to 0.75, and no oxide of Hf or Zr could be checked. Other temperatures are nearly unchecked, and the cold values can be much lower still, as Si₃N₄'s was at 100 K.", "cautions": ["Some of these results are doubtful; see the notes after them."], "at_300_k_w_per_m_k": 0.866, "along_x_y_and_z_at_300_k_w_per_m_k": [0.859, 0.895, 0.843], "by_temperature_w_per_m_k": {"100 K": 0.406, "150 K": 0.575, "200 K": 0.705, "250 K": 0.799, "300 K": 0.866, "400 K": 0.95, "500 K": 0.996, "600 K": 1.02}, "notes_on_the_results": {"cautions": ["In this cell, some interpolated modes away from Γ are imaginary, and are left out."]}}, "dielectric_response": {"method": "Perturbation theory in r²SCAN+rVV10 by our DFT code, on a shifted 2×2×2 mesh, with the ions' part from the harmonic modes at Γ. One soft mode can dominate that part in a cell.", "known_error": "These weren't themselves checked against measurements. In 356 oxide cells both constants were a median 2% above those of a method in VASP, whose static constant erred by about 25% against measured oxides. That one was 1.6 to 1.8 times too high for five of nine films with much La or Zr, and only 0.4 to 0.6 of the four highest measured constants, those of Nb₂O₅, SrTa₂O₆, LaLuO₃ and a bismuth borate.", "electronic_dielectric_constant": 3.99, "static_dielectric_constant": 21.4, "mean_born_charges_e": {"Hf": 4.75, "Mg": 2.16, "O": -2.33}}, "notes_on_the_results": {"remarks": ["2 of the 6 melts showed Bragg peaks at first, and ended amorphous only when cooled again, faster."]}, "run_times": ["r²SCAN+rVV10 relaxation, perturbation theory with a field and Allen–Feldman sums in our DFT code (101 atoms): 876 s on 16 vCPUs (AMD EPYC)."]}